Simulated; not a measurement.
{"formula": "Si", "space_group": "C2/m", "property": "refractive index and optical absorption", "method": {"name": "r²SCAN by independent particles, moved to HSE06's gap, without excitons, local fields, phonons or spin–orbit coupling", "program": "our DFT code", "known_error": "In our tests on 54 crystals with direct gaps over 1.2 eV, it missed the refractive index measured below the gap by 3% on average, while Abbe numbers were about a quarter too high, and absorption near the edge was often only half the measured."}, "notes": ["The onsets share the error of HSE06's gap. In our tests on 150 semiconductors to which it gave 1 to 4 eV, HSE06 missed the measured gap by 0.3 eV on average, and was up to about 1 eV too narrow in ionic ones.", "Coordinates of k are in the reciprocal axes of the conventional cell."], "caution": "Some of these results are doubtful; see the notes after them.", "values": {"refractive_index_at_long_wavelengths": 3.33, "electronic_permittivity": 11.1, "refractive_index_at_589_nm": 3.87, "refractive_index_at_589_nm_by_polarisation": {"nearly perpendicular to the ab plane": 3.62, "along b": 3.78, "at 5° from a": 4.18}, "birefringence_at_long_wavelengths": 0.322, "birefringence_at_589_nm": 0.56, "abbe_number": null, "onset_of_direct_absorption_at_1_per_μm_eV": 2.0, "onset_above_band_gap_eV": 0.84, "onset_of_direct_absorption_at_10_per_μm_eV": 2.88, "direct_absorption_at_589_nm_per_μm": 2.4, "efficiency_of_an_ideal_solar_cell_0.5_μm_thick_by_direct_absorption_percent": 12.3}, "measured": ["Measured on Si (Fd-3m): electronic permittivity 11.8 (from refractive index extrapolated to long wavelength).", "Measured on Si (Fd-3m): electronic permittivity 11.9 (optical frequency).", "Measured on Si (Fd-3m): electronic permittivity 12 (rounded value).", "Measured on Si (Fd-3m): refractive index 3.45 (300 K).", "Measured on Si (Fd-3m): refractive index 3.5 (mid-infrared).", "Measured on Si (diamond, Fd-3m): refractive index 3.44 (at 2500 nm).", "Measured on Si (Fd-3m): refractive index 3.5 (at 1300 nm).", "Measured on Si (Fd-3m): refractive index 3.42 (mid-infrared)."], "structure": {"cell": {"a": 10.725, "b": 3.84, "c": 6.544, "beta": 106.13}, "sites": [["Si", "4i", 0.0174, 0, 0.1843], ["Si", "4i", 0.2381, 0, 0.3899], ["Si", "4i", 0.4395, 0, 0.3165]], "relaxed_in": "r²SCAN", "starting_structure": "a calculated one from the Open Quantum Materials Database"}, "ground_state": {"method": "r²SCAN", "program": "our DFT code", "energy_above_hull_meV_per_atom": 99, "magnetic_order": "none"}, "repeats": [{"of": "an absorption spectrum", "report": ["Where the record gives no value, any figure that this repeat has for it isn't a value either.", "Optical spectrum by independent particles, in VASP with r²SCAN, on the structure that r²SCAN relaxed in our DFT code, without excitons, local fields, phonons or spin–orbit coupling. It takes from our DFT code what the highest bands add to ε₁. VASP's own direct gap at our DFT code's k-point is 0.87 eV, against 0.85 in our DFT code. VASP's spectrum is moved to the first run's gaps in HSE06, which weren't repeated here. VASP's usual k-meshes left some of the spectrum's values unsettled, so they are all from a denser run.", "It gives: Kane energy of the transition across the least direct gap, 0.02 eV; photon energy at which absorption reaches 1 per μm, 2.06 eV; height of the onset of absorption above the band gap, 0.90 eV; spread of the onset of absorption between polarisations, 0.36 eV; refractive index at 589 nm, 3.87; electronic permittivity by independent particles, 11.02; long-wave birefringence by independent particles, 0.319; limiting solar efficiency of a film 500 nm thick, 11.9%.", "What follows moves so much on a coarser k-mesh that VASP's result doesn't count as converged, and so it is set aside: absorption coefficient at 589 nm, 1.58 per μm (1.15 per μm on the coarser); birefringence at 589 nm, 0.615 (0.596 on the coarser)."]}], "notes_on_the_results": {"notes": ["Every transition is moved up by 0.35 eV, which makes the least direct gap 1.20 eV, as in HSE06. The band gap in HSE06 is 1.16 eV, and without phonons nothing is absorbed between the two.", "The transition across r²SCAN's least direct gap, at the zone-boundary point k = (1, 0, −0.5), is weak: its Kane energy 2|p|²/m is 0.02 eV, as a mean over polarisations. The first transition at that point whose mean Kane energy is 1 eV or more lies 1.40 eV higher.", "Direct absorption that is under 1 per μm, but can still matter in a thick piece, begins at the least direct gap of 1.20 eV.", "Some polarisation reaches 1 per μm at 1.95 eV, and at 2.30 eV all of them do, a spread of 0.35 eV. The first polarisation lies nearly perpendicular to the bc plane and the last along c, 85° apart.", "Up to 8 eV, the mean ε₂, smoothed by 0.1 eV, has a peak of 29 at 4.2 eV.", "Light of 589 nm lies above the direct gap, so the index there is the real part of a complex one, which we haven't tested and which can change fast with the wavelength. The mean index rises by 0.4270 from 656 to 486 nm, for an Abbe number of 6.7, which doesn't count, since the crystal absorbs at or near those wavelengths.", "Sunlight (AM1.5G) offers 41.9 mA/cm² above the band gap of 1.16 eV, of which a film 500 nm thick on a mirror, with no reflection at its front, absorbs 15.8. With only the radiative loss of a perfect absorber with that gap, a film's efficiency would be 12.3%.", "The remaining notes are on the crystal's structure and ground state.", "Another structure of this formula, a measured one (COD 4104917) in space group Fd-3m, lies 99 meV per atom below the crystal.", "At its size, the gap in r²SCAN is typically 20 to 40% too narrow, by our tests, and can be under half the real one."]}, "run_times": {"this_property": ["Our DFT code, HSE06 single point with band energies (6 atoms, 128 k-points, bands at 2 k-points): 8 s on 16 vCPUs (Intel Xeon).", "Our DFT code, r²SCAN single point with independent-particle optics (6 atoms, 288 k-points, 38 bands, k·p interpolation between the k-points): 31 s on 4 vCPUs (Intel Xeon).", "Our DFT code, r²SCAN single point with independent-particle optics (6 atoms, 288 k-points, 1 k-point for the optics, 10 empty bands): 11 s on 4 vCPUs (Intel Xeon).", "Together these used 4.9 vCPU-minutes."]}}